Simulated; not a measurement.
{"formula": "NaAuBr4·2H2O", "space_group": "Pnma", "property": "spin–orbit splittings at the band edges", "method": {"name": "r²SCAN with spin–orbit coupling", "program": "dft", "known_error": "In our tests on 11 semiconductors with no atom heavier than tellurium, r²SCAN's split-off energies were typically 5% under the measured ones (in Carrier and Wei, arXiv:cond-mat/0403409), while its gaps are usually too narrow, and its spin splittings have had only one test against measurement (Sakano et al., arXiv:1205.3005)."}, "notes": ["The bands, and so the gap, were made self-consistent with spin–orbit coupling, with no atom moved.", "The crystal has an inversion, which with time reversal keeps every level twofold, so no band's spins are split.", "Coordinates of k are in the reciprocal axes of the conventional cell.", "The remaining notes are on the crystal's structure and ground state.", "In our tests on compounds of Rh, Ir, Pd, Pt or Au with oxygen or a halogen, the gap in r²SCAN+rVV10 was typically 30 to 50% narrower than HSE06's, which may itself be too wide."], "values": {"r²SCAN_gap_without_the_coupling_eV": 1.13, "r²SCAN_gap_with_the_coupling_eV": 1.1, "valence_top_at": "near k = (0, 0, 0.33)", "conduction_bottom_at": "Γ", "valence_spin_splitting_meV": 0, "valence_spin_splitting_coefficient_α_eV_Å": 0, "conduction_spin_splitting_meV": 0, "conduction_spin_splitting_coefficient_α_eV_Å": 0}, "structure": {"cell": {"a": 13.219, "b": 7.041, "c": 9.282}, "sites": [["Na", "4c", 0.0111, 0.25, 0.0655], ["Au", "4c", 0.0643, 0.25, 0.5175], ["O", "8d", 0.1149, 0.0008, 0.9687], ["H", "8d", 0.1442, 0.4642, 0.8767], ["H", "8d", 0.172, -0.0419, 0.0258], ["Br", "4c", 0.1741, 0.25, 0.3044], ["Br", "4c", 0.2145, 0.25, 0.6739], ["Br", "4c", 0.412, 0.25, 0.1332], ["Br", "4c", 0.4563, 0.25, 0.7689]], "relaxed_in": "r²SCAN+rVV10", "starting_structure": "a measured one from the Crystallography Open Database"}, "ground_state": {"method": "r²SCAN+rVV10", "program": "dft", "energy_above_hull_meV_per_atom": 0, "magnetic_order": "none"}, "notes_on_the_results": {"notes": ["Without the coupling, neither edge is a threefold level that lies clear of the other bands, so no split-off energy is given.", "The remaining notes are on the crystal's structure and ground state.", "Its volume ends 5% smaller than in the measured structure from which it began. The calculation leaves out thermal and zero-point expansion."]}, "run_times": {"this_property": ["r²SCAN single point (48 atoms, 12 k-points): 23 s on 4 vCPUs (AMD EPYC).", "r²SCAN single point (48 atoms, 48 k-points): 16 s on 16 vCPUs (AMD EPYC).", "r²SCAN single point with band energies, 2 runs (48 atoms, 12 k-points): 22 s (bands at 23 k-points) and 29 s (bands at 45 k-points) on 16 vCPUs (AMD EPYC).", "r²SCAN+SOC single point with band energies (48 atoms, 12 k-points, with a search for the band edges over many further k-points): 36 s on 16 vCPUs (AMD EPYC).", "Together these used 29 vCPU-minutes."]}}